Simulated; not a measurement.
{"formula": "CsK2Na3Cl6", "space_group": "C2/m", "property": "Bader charges", "method": {"name": "r²SCAN+rVV10, with Bader's analysis of the density", "program": "our DFT code", "known_error": "In our tests on over 100 crystals, our DFT code's and VASP's mean charges of an element differed by 0.01 e in the median, and by about 0.3 e at most, in perchlorates, where our DFT code's match a calculation with all the electrons."}, "notes": ["A Bader charge is not an oxidation state: in a salt it's usually smaller, and in an alloy it also counts how the atoms share the space.", "Our own script averages the atoms' charges, and gives any maximum of the density on a bond between two like atoms of a non-metal or metalloid to those atoms.", "The remaining notes are on the crystal's structure and ground state.", "The gap of a halide in r²SCAN+rVV10 is typically 25 to 35% too narrow, by our tests."], "values": {"mean_charges_e": {"Cs": 0.83, "K": 0.85, "Na": 0.89, "Cl": -0.86}, "mean_basin_volumes_Å3": {"Cs": 35.6, "K": 21.4, "Na": 9.7, "Cl": 36.9}}, "structure": {"cell": {"a": 18.741, "b": 4.195, "c": 8.674, "beta": 105.2}, "sites": [["Cs", "2a", 0, 0, 0], ["K", "4i", 0.3329, 0, 0.6656], ["Na", "2c", 0, 0, 0.5], ["Na", "4i", 0.3328, 0, 0.1735], ["Cl", "4i", 0.1619, 0, 0.5952], ["Cl", "4i", 0.1801, 0, 0.0727], ["Cl", "4i", 0.4923, 0, 0.2875]], "relaxed_in": "r²SCAN+rVV10", "starting_structure": "a calculated one from the Alexandria database"}, "ground_state": {"method": "r²SCAN+rVV10", "program": "our DFT code", "energy_above_hull_meV_per_atom": 51, "magnetic_order": "none"}, "run_times": {"this_property": ["Our DFT code, r²SCAN+rVV10 single point with Bader charges (12 atoms, 135 k-points): 10 s on 16 vCPUs (Intel Xeon)."]}}